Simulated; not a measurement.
{"formula": "GeTe", "space_group": "Fm-3m", "property": "a calculation that gave no result", "of": {"calculation": "harmonic phonons", "settings": {"functional": "r2SCAN", "listed": true, "wide": true}}, "method": {"name": "harmonic phonons, for the crystal as relaxed in r²SCAN+rVV10", "program": "dft"}, "notes": ["The remaining notes are on the crystal's structure and ground state.", "A real form can lie above another if it is made at high pressure or temperature. DFT can also misrank two forms, as r²SCAN puts rutile above anatase, and hcp Co above bcc.", "With spin–orbit coupling a gap in r²SCAN+rVV10 is usually too narrow, so it needn't be nearer the real one than the gap without."], "caution": "Some of these results are doubtful; see the notes after them.", "structure": {"cell": {"a": 5.945}, "sites": [["Ge", "4a", 0, 0, 0], ["Te", "4b", 0.5, 0.5, 0.5]], "relaxed_in": "r²SCAN+rVV10", "starting_structure": "a calculated one from the Materials Project"}, "ground_state": {"method": "r²SCAN+rVV10", "program": "dft", "energy_above_hull_meV_per_atom": 49, "magnetic_order": "none"}, "notes_on_the_results": {"notes": ["The spectrum isn't settled, since in the runs for the forces the crystal didn't keep the energy or the gap with which it relaxed.", "The remaining notes are on the crystal's structure and ground state.", "The crystal lies 49 meV per atom above another structure of this formula, one from Alexandria in space group R-3m, whose strongest bonds, judged by their lengths, form layers.", "In r²SCAN+rVV10, a gap as narrow as this crystal's is often half the real one, or less."]}, "run_times": {"this_calculation": ["r²SCAN+rVV10 single point (2 atoms, 1,024 k-points): 3 s on 4 vCPUs (AMD EPYC)."]}}